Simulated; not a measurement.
{"formula": "SbTeSe3", "space_group": "P2_1/m", "property": "band gap", "method": {"name": "HSE06, without phonons or spin–orbit coupling, but for the values that name the coupling", "program": "dft", "known_error": "In our tests HSE06 closed several narrow gaps, of up to 0.3 eV, and an optical one of 0.75 eV. A zero can also be false where the real crystal has a lower symmetry."}, "notes": ["The calculation keeps the crystal's symmetry, so it could miss a gap that needs orbitals or charges to order, or atoms to pair."], "values": {"band_gap_eV": 0.0, "band_gap_with_spin_orbit_eV": 0.0}, "structure": {"cell": {"a": 6.328, "b": 4.156, "c": 11.437, "beta": 97.55}, "sites": [["Sb", "2e", 0.257, 0.25, 0.0108], ["Te", "2e", 0.3717, 0.25, 0.3581], ["Se", "2e", 0.5635, 0.25, 0.834], ["Se", "2e", 0.7341, 0.25, 0.4579], ["Se", "2e", 0.9243, 0.25, 0.1348]], "relaxed_in": "r²SCAN+rVV10", "starting_structure": "a calculated one from the Alexandria database"}, "ground_state": {"method": "r²SCAN+rVV10", "program": "dft", "energy_above_hull_meV_per_atom": 109, "band_gap_eV": 0.0, "band_gap_with_spin_orbit_eV": 0.0, "magnetic_order": "none"}, "notes_on_the_results": {"notes": ["When HSE06 is made self-consistent with spin–orbit coupling, there is still no gap."]}, "run_times": {"this_property": ["HSE06 single point with band energies (10 atoms, 70 k-points, bands at 11 k-points): 4.0 min on 16 vCPUs (AMD EPYC).", "r²SCAN+SOC single point with band energies (10 atoms, 96 k-points, with a search for the band edges over many further k-points): 27 s on 16 vCPUs (AMD EPYC).", "HSE06+SOC single point with band energies (10 atoms, 70 k-points, bands at 4 k-points): 91 min on 32 vCPUs (AMD EPYC).", "r²SCAN single point (10 atoms, 36 k-points): 8 s on 4 vCPUs (AMD EPYC).", "r²SCAN single point (10 atoms, 288 k-points): 11 s on 16 vCPUs (AMD EPYC).", "r²SCAN single point with band energies (10 atoms, 168 k-points, bands at 225 k-points): 13 s on 16 vCPUs (AMD EPYC).", "Together these used 50 vCPU-hours."]}}